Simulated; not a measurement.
{"formula": "HfZr4Zn3", "space_group": "P4/mmm", "property": "orbital make-up of the electronic states", "method": {"name": "r²SCAN, with Löwdin's projections of the states", "program": "our DFT code", "known_error": "In our tests on 61 crystals, our DFT code and VASP agreed within 0.05 eV on a centre and 1 point on a share nine times in ten, but another choice of orbitals often changes a share by 10 to 60% of itself, and typically moves a centre by 0.1 eV, or by 0.3 for an early metal's d and 0.7 for a metal's p."}, "notes": ["Our DFT code projects the states on free atoms' orbitals, made orthogonal by Löwdin's method, and our own script averages over energy, so counts and shares are approximate.", "A shell's centre is the mean energy of the middle 80% of its filled states, over all its element's atoms, and its marks are the means around their 10% and 90% points. Its count includes its share of the bonds, so a formally empty shell has one too.", "In our tests against measurement (in arXiv:1505.05245 and arXiv:2007.11150), r²SCAN put the d states of Zn and Cd 1.6 to 3.2 eV too high.", "Energies are from the Fermi level, and states are counted down to −17 eV. A shell may have gaps between its marks, so its centre is a mean and needn't be a level. Weight in a distant band can pull a mark far out, and the centre too.", "Densities of states are of both spins, and are converged to about 5%, except beside narrow peaks and in dips. Those at the Fermi level are averaged over about 0.1 eV, so beside a steep edge they take in its tail.", "The rest of the states lies in shells that aren't named, such as most elements' outer s, or in no orbital, as between the atoms. Most metals' empty p shells aren't projected on, so their neighbours' counts and shares take in part of that weight.", "These states are calculated without spin–orbit coupling, which would split Hf 5d."], "structure": {"cell": {"a": 3.287, "c": 14.486}, "sites": [["Hf", "1a", 0, 0, 0], ["Zr", "2h", 0.5, 0.5, 0.1454], ["Zr", "2h", 0.5, 0.5, 0.3825], ["Zn", "1b", 0, 0, 0.5], ["Zn", "2g", 0, 0, 0.2658]], "relaxed_in": "r²SCAN", "starting_structure": "a calculated one from the Alexandria database"}, "values": {"filled_shells": {"Hf 5d": {"electrons_per_atom": 3.0, "centre_eV": -1.38, "lower_mark_eV": -2.9, "upper_mark_eV": -0.4}, "Zr 4d": {"electrons_per_atom": 3.4, "centre_eV": -1.64, "lower_mark_eV": -4.5, "upper_mark_eV": -0.4}, "Zn 3d": {"electrons_per_atom": 9.9, "centre_eV": -7.32, "lower_mark_eV": -7.5, "upper_mark_eV": -7.1}}, "states_at_the_fermi_level_per_eV_per_atom": 0.67, "mean_states_per_eV_per_atom_in_ranges_from_the_fermi_level": {"−1.5 to 0 eV": 0.91, "−0.3 to 0 eV": 0.6, "0 to 0.3 eV": 0.76, "0 to 1.5 eV": 0.83}, "shares_at_the_fermi_level_percent": {"Zr 4d": 63, "Hf 5d": 15, "Zn 3d": 1, "the rest": 22}, "states_at_the_fermi_level_per_eV_per_atom_of_its_element": {"Hf 5d": 0.79, "Zr 4d": 0.84, "Zn 3d": 0.009}}, "ground_state": {"method": "r²SCAN", "program": "our DFT code", "energy_above_hull_meV_per_atom": 24, "magnetic_order": "none"}, "notes_on_the_results": {"notes": ["Within 1.5 eV of the Fermi level the density of states, per eV and atom and averaged over about 0.1 eV, is highest (1.48) at +1.45 eV. Within 1.5 eV of the Fermi level it is lowest (0.55) at −0.15 eV."]}, "run_times": {"this_property": ["Our DFT code, r²SCAN single point with density of states (8 atoms, 363 k-points, 2,000-point k-mesh for the density of states): 15 s on 16 vCPUs (AMD EPYC)."]}}